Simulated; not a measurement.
{"formula": "EuTmCuS3", "space_group": "Cmcm", "property": "Mössbauer parameters", "of": {"nucleus": "151Eu"}, "method": {"name": "r²SCAN", "program": "our DFT code", "known_error": "In our tests its isomer shifts missed 26 measured ones by 1.3 mm/s on average, of a range of 14."}, "notes": ["The parameters are for atoms at rest. Velocities are for the γ ray of 21.54 keV. The coupling is eQVzz, for the ground level's tabulated quadrupole moment Q of +903 mb (Stone, IAEA, INDC(NDS)-0833, 2021).", "Spin–orbit coupling is left out, which can move the gradients at and beside Eu. In our tests it moved some heavy elements' by next to nothing, and Bi's in Bi₂Se₃ by over half.", "The gradients are those of the magnetic state, whose order, uneven filling of the orbitals or slight distortion can give a site a gradient or an asymmetry that the structure's symmetry forbids.", "Where the asymmetry is near 1, the signs and Vzz's axis say little.", "The remaining notes are on the crystal's structure and ground state.", "Tm is calculated as trivalent, with its 4f electrons held in the core, so their moment and levels are left out. Its PAW file is pslibrary's, regenerated with an added f projector that was set by agreement with VASP.", "r²SCAN can make the volume of a compound of divalent Eu 5% too small. Tm's empty 4f level may really lie below the conduction band, and narrow the gap.", "r²SCAN puts europium's filled 4f states too high, so the real gap may be much wider than r²SCAN's.", "r²SCAN can choose the wrong magnetic order, or give one to a crystal that really has none."], "caution": "The crystal's structure or ground state is in some doubt; see the notes after the results.", "structure": {"cell": {"a": 3.875, "b": 12.784, "c": 10.035}, "sites": [["Eu", "4c", 0, 0.2502, 0.25], ["Tm", "4a", 0, 0, 0], ["Cu", "4c", 0, 0.5265, 0.25], ["S", "4c", 0, 0.9222, 0.25], ["S", "8f", 0, 0.3627, 0.568]], "relaxed_in": "r²SCAN", "starting_structure": "a calculated one from the Materials Project"}, "values": {"sites": {"Eu": {"isomer_shift_mm_per_s": -12.8, "quadrupole_coupling_mm_per_s": -6.54, "Vzz_1e21_V_per_m2": -5.2, "asymmetry": 0.96, "Vzz_axis": "along a"}}}, "ground_state": {"method": "r²SCAN", "program": "our DFT code", "energy_above_hull_meV_per_atom": 0, "magnetic_order_without_the_4f_moments_of_Tm": "ferromagnetic", "kind_of_order_is_decided_in_this_method": false}, "notes_on_the_results": {"notes": ["No hyperfine field is given, since in our tests at Eu and Gd its contact part was 3 to 8 times the whole measured field.", "The isomer shift is against EuF₃, from the density at the nucleus by a straight line that is fitted to the measured shifts of 26 sites. It spreads the shifts of Eu(II) about half as widely again as they are measured. For Eu(III) it has held only in oxides and a fluoride. Beside Cl and Br, r²SCAN left that ion partly divalent, and its shift 4 mm/s too low. We haven't compared this nucleus's calculated couplings with measured ones. Any hyperfine field from the 4f moments of Tm is left out.", "The remaining notes are on the crystal's structure and ground state.", "The magnetic order is undecided, since the lowest states are too close to rank with confidence."]}, "run_times": {"this_property": ["Our DFT code, r²SCAN single point with electric field gradients (12 atoms, 160 k-points, spin-polarised): 69 s on 4 vCPUs (AMD EPYC)."]}}